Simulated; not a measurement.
{"series": "Loss of F from MF2(OH)2 as a radical, in the gas", "what_changes": "the central atom, M", "about": "These values are gathered from the members' own records, and the series may have further members that aren't given here. A pair of members is compared in the methods that have both. The methods disagree on it if two put it in opposite orders, each by more than any stated margin, and it's otherwise too close to tell if one is within that margin. Signs are counted likewise. A percentage is null where the mean size is within the margin. Agreement between methods doesn't show that they're right.", "quantities": [{"quantity": "the reaction's enthalpy at 298 K, in kJ/mol", "methods_and_checks": [{"for": ["TiF2(OH)2", "ZrF2(OH)2", "HfF2(OH)2"], "about": "Single points, in Gaussian bases, on PBE0-D3(BJ) structures, with shared vibrational and spin–orbit terms. CCSD(T) is in a triple-zeta basis, with MP2's correction to quadruple zeta. A member may never have been made. The check that follows covers only the members that are marked as within it. On 30 measured transition metals' bond enthalpies (nearly all to F, Cl or methyl, and none of them to Zr or Hf), ωB97M-V is off by a mean of 18 kJ/mol (4.8%), and passes the marks that were set beforehand."}, {"for": ["SiF2(OH)2", "GeF2(OH)2", "SnF2(OH)2"], "about": "Single points, in Gaussian bases, on PBE0-D3(BJ) structures, with shared vibrational and spin–orbit terms. CCSD(T) is in a triple-zeta basis, with MP2's correction to quadruple zeta. A member may never have been made. The check that follows covers only the members that are marked as within it. On 36 measured main-group bond enthalpies (nearly all to H, halogens or alkyls, and none of them to Ga or In), ωB97M-V is off by a mean of 10 kJ/mol (3.1%), and passes the marks that were set beforehand."}], "members": [{"member": "TiF2(OH)2", "note": "It's within the check.", "ωB97M-V": 545.2, "PBE0-D3(BJ)": 547.1, "r²SCAN-D4": 585.1, "ωB97M(2)": 554.7, "CCSD(T)": 555.4}, {"member": "ZrF2(OH)2", "ωB97M-V": 649.9, "PBE0-D3(BJ)": 635.1, "r²SCAN-D4": 646.7, "ωB97M(2)": 645.0, "CCSD(T)": 646.4}, {"member": "HfF2(OH)2", "ωB97M-V": 665.8, "PBE0-D3(BJ)": 648.2, "r²SCAN-D4": 660.8, "ωB97M(2)": 659.5, "CCSD(T)": 671.9}, {"member": "SiF2(OH)2", "note": "It's within the check.", "ωB97M-V": 685.1, "PBE0-D3(BJ)": 656.8, "r²SCAN-D4": 665.2, "ωB97M(2)": 679.6, "CCSD(T)": 688.3}, {"member": "GeF2(OH)2", "note": "It's within the check.", "ωB97M-V": 522.4, "PBE0-D3(BJ)": 510.9, "r²SCAN-D4": 515.8, "ωB97M(2)": 529.7, "CCSD(T)": 537.3}, {"member": "SnF2(OH)2", "note": "It's within the check.", "ωB97M-V": 460.2, "PBE0-D3(BJ)": 445.5, "r²SCAN-D4": 451.8, "ωB97M(2)": 463.9, "CCSD(T)": 466.4}], "agreement": {"margin": 4.0, "all methods": {"on_each_member's_sign": {"agree": 6, "disagree": 0}, "on_each_pair's_order": {"agree": 15, "disagree": 0}}, "PBE0-D3(BJ) against ωB97M-V": {"on_each_member's_sign": {"agree": 6, "disagree": 0}, "on_each_pair's_order": {"agree": 15, "disagree": 0}, "mean_difference": -14.2, "mean_absolute_difference_as_percent_of_the_mean_size": 2.5, "mean_absolute_difference_in_changes_between_members_as_percent_of_their_mean_size": 10.2}, "r²SCAN-D4 against ωB97M-V": {"on_each_member's_sign": {"agree": 6, "disagree": 0}, "on_each_pair's_order": {"agree": 15, "disagree": 0}, "mean_difference": -0.533, "mean_absolute_difference_as_percent_of_the_mean_size": 2.4, "mean_absolute_difference_in_changes_between_members_as_percent_of_their_mean_size": 19.1}, "ωB97M(2) against ωB97M-V": {"on_each_member's_sign": {"agree": 6, "disagree": 0}, "on_each_pair's_order": {"agree": 15, "disagree": 0}, "mean_difference": 0.633, "mean_absolute_difference_as_percent_of_the_mean_size": 1.1, "mean_absolute_difference_in_changes_between_members_as_percent_of_their_mean_size": 7.6}, "CCSD(T) against ωB97M-V": {"on_each_member's_sign": {"agree": 6, "disagree": 0}, "on_each_pair's_order": {"agree": 15, "disagree": 0}, "mean_difference": 6.18, "mean_absolute_difference_as_percent_of_the_mean_size": 1.2, "mean_absolute_difference_in_changes_between_members_as_percent_of_their_mean_size": 6.8}}}, {"quantity": "the length of the bond that breaks, in Å", "methods_and_checks": ["Relaxed in PBE0-D3(BJ), in the DFT code. On 33 measured gas-phase bond lengths, PBE0-D3(BJ) is off by a mean of 0.009 Å (0.5%), and passes the marks that were set beforehand."], "members": [{"member": "TiF2(OH)2", "PBE0-D3(BJ)": 1.761}, {"member": "ZrF2(OH)2", "PBE0-D3(BJ)": 1.909}, {"member": "HfF2(OH)2", "PBE0-D3(BJ)": 1.904}, {"member": "SiF2(OH)2", "PBE0-D3(BJ)": 1.582}, {"member": "GeF2(OH)2", "PBE0-D3(BJ)": 1.711}, {"member": "SnF2(OH)2", "PBE0-D3(BJ)": 1.901}]}]}